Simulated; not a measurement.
{"formula": "LaAg2CuF8", "space_group": "P-1", "property": "orbital make-up of the electronic states", "method": {"name": "r²SCAN+U (U = 3 eV on Cu), with Löwdin's projections of the states", "program": "our DFT code", "known_error": "In our tests on eleven compounds of Cr to Ni, VASP's U, which acts on other orbitals than our DFT code's, gave the d states 1 to 9 points more of the valence edge, in one made the lowest empty state another band's, and moved the d states' centre up by up to 0.4 eV and the anion's p down by up to 0.6 in the five where those were compared, while another choice of orbitals often changes a share by 10 to 60% of itself."}, "notes": ["Our DFT code projects the states on free atoms' orbitals, made orthogonal by Löwdin's method, and our own script averages over energy, so counts and shares are approximate.", "A shell's centre is the mean energy of the middle 80% of its filled states, over all its element's atoms, and its marks are the means around their 10% and 90% points. Its count includes its share of the bonds, so a formally empty shell has one too.", "What a shell has below the lowest energy that is counted, as in the 2s bands of N, O and F, is left out, so its count can be short.", "Energies are from the Fermi level, and states are counted down to −12 eV. A shell may have gaps between its marks, so its centre is a mean and needn't be a level. Weight in a distant band can pull a mark far out, and the centre too.", "The U lowers the filled states of the shell that it acts on and raises the empty ones, so these figures depend on its size.", "Densities of states are of both spins, and are converged to about 5%, except beside narrow peaks and in dips. Those at the Fermi level are averaged over about 0.1 eV, so beside a steep edge they take in its tail.", "The rest of the states lies in shells that aren't named, such as most elements' outer s, or in no orbital, as between the atoms. Most metals' empty p shells aren't projected on, so their neighbours' counts and shares take in part of that weight.", "The d shell of La is wide enough to take in part of the neighbours' states, so its weight in the filled states and at the Fermi level can be too high.", "The f shell of La is empty in the free atom, so its count is mixed in from other states, and its weight in the filled states and at the Fermi level depends much on the projection.", "The remaining notes are on the crystal's structure and ground state.", "r²SCAN+U can choose the wrong magnetic order, or give one to a crystal that really has none."], "caution": "The crystal's structure or ground state is in some doubt; see the notes after the results.", "structure": {"cell": {"a": 4.086, "b": 5.289, "c": 8.054, "alpha": 88.92, "beta": 89.72, "gamma": 87.11}, "sites": [["Ag", "2i", 0.4648, 0.49, 0.2727], ["La", "1a", 0, 0, 0], ["Cu", "1b", 0, 0, 0.5], ["F", "2i", 0.0416, 0.3519, 0.8133], ["F", "2i", 0.0477, 0.137, 0.287], ["F", "2i", 0.3668, 0.7597, 0.4735], ["F", "2i", 0.5001, 0.7672, 0.9425]], "relaxed_in": "r²SCAN+U (U = 3 eV on Cu)", "starting_structure": "a calculated one from the Alexandria database"}, "values": {"filled_shells": {"Ag 4d": {"electrons_per_atom": 9.6, "centre_eV": -1.85, "lower_mark_eV": -4.3, "upper_mark_eV": -0.8}, "La 5d": {"electrons_per_atom": 0.9, "centre_eV": -4.51, "lower_mark_eV": -5.5, "upper_mark_eV": -2.5}, "La 4f": {"electrons_per_atom": 0.2, "centre_eV": -3.59, "lower_mark_eV": -4.9, "upper_mark_eV": -1.7}, "Cu 3d": {"electrons_per_atom": 9.1, "centre_eV": -3.94, "lower_mark_eV": -6.2, "upper_mark_eV": -2.3}, "F 2p": {"electrons_per_atom": 5.6, "centre_eV": -3.81, "lower_mark_eV": -5.4, "upper_mark_eV": -2.0}}, "states_at_the_fermi_level_per_eV_per_atom": 0.4, "mean_states_per_eV_per_atom_in_ranges_from_the_fermi_level": {"−1.5 to 0 eV": 0.62, "−0.3 to 0 eV": 0.27, "0 to 0.3 eV": 0.28, "0 to 1.5 eV": 0.056}, "shares_at_the_fermi_level_percent": {"Ag 4d": 68, "F 2p": 29, "Cu 3d": 1, "La 5d": 1, "the rest": 2}, "states_at_the_fermi_level_per_eV_per_atom_of_its_element": {"Ag 4d": 1.63, "La 5d": 0.027, "La 4f": 0.012, "Cu 3d": 0.029, "F 2p": 0.17}}, "ground_state": {"method": "r²SCAN+U", "program": "our DFT code", "energy_above_hull_meV_per_atom": 76, "magnetic_order": "ferrimagnetic", "kind_of_order_is_decided_in_this_method": false}, "notes_on_the_results": {"notes": ["Within 1.5 eV of the Fermi level the density of states, per eV and atom and averaged over about 0.1 eV, is highest (1.65) at the lower end of that range. Within 1.5 eV of the Fermi level it is lowest (0.000) at +1.05 eV.", "The remaining notes are on the crystal's structure and ground state.", "The electrons with a U may settle in several states, and this is the lowest that a search found in this cell.", "The ground state's Fermi level lies about 0.2 eV below a gap of about 1.7 eV, with 1 hole between them for every 12 atoms.", "The crystal comes out as a metal with its U, which suits insulators: a U favours moments, and an order of charges or orbitals that would open a gap can be missed."]}, "run_times": {"this_property": ["Our DFT code, r²SCAN+U single point with density of states (12 atoms, 315 k-points, 1,664-point k-mesh for the density of states, spin-polarised): 2.0 min on 16 vCPUs (AMD EPYC)."]}}